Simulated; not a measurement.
{"formula": "V6C5", "space_group": "P3_112", "property": "surface energy and work function", "of": {"face": "(1 0 -1 0)", "terminations": ["V4C4, with 2 V at 0.11 Å beneath it as cut", "V2C5, with 4 V at 0.12 Å beneath it as cut"]}, "method": {"name": "r²SCAN on a slab", "program": "dft", "known_error": "In our r²SCAN tests, work functions were 0.2 eV too low on average and up to 0.7 (37 faces of 16 crystals), and five elements' mean surface energies within 21% of measurement; compounds' are untested."}, "notes": ["The surface stress is rough: in our test on one face of a metal, it went from 0.8 to 1.9 N/m with the mesh and the thickness.", "The cut breaks 49.5 V–V (2.82 to 3.18 Å) and 24.8 V–C (2.02 to 2.13 Å) bonds per nm², for the two new faces together.", "The slab's two sides differ, so its energy and stress are their means, and any pair of numbers is in the order of the terminations.", "The slab is bare and stoichiometric. A learned potential (PET-OMat) chose its cut and starting positions, from which r²SCAN relaxed it, with its middle held. A reconstruction may have been missed, and no other thickness was tried."], "caution": "The crystal's structure or ground state is in some doubt; see the notes after the results.", "values": {"mean_surface_energy_J_per_m2": 3.34, "work_function_eV": [3.72, 3.85], "mean_tensile_surface_stress_averaged_over_directions_N_per_m": 1.0, "outer_atoms_move_out_from_slab_middle_A": [{"C": 0.0, "V": -0.11}, {"V": -0.1, "C": 0.0}]}, "structure": {"cell": {"a": 5.083, "c": 14.3}, "sites": [["V", "6c", 0.1357, 0.2475, 0.4094], ["V", "6c", 0.1109, 0.5844, 0.2509], ["V", "6c", 0.4719, 0.2223, 0.2518], ["C", "3a", 0.1078, 0.8922, "1/3"], ["C", "3a", 0.4439, 0.5561, "1/3"], ["C", "3a", 0.7798, 0.2202, "1/3"], ["C", "3b", 0.4461, 0.5539, "5/6"], ["C", "3b", 0.7798, 0.2202, "5/6"]], "relaxed_in": "r²SCAN", "starting_structure": "a measured one from the Crystallography Open Database", "slab": {"atoms": 99, "thickness_A": 13.2, "surface_cell": {"a": 5.08, "b": 14.3, "gamma": 90.0}}}, "ground_state": {"method": "r²SCAN", "program": "dft", "energy_above_hull_meV_per_atom": 0, "magnetic_order": "none"}, "notes_on_the_results": {"notes": ["Another cut of this face gives 3.28 J/m², as the mean of its two sides.", "The remaining notes are on the crystal's structure and ground state.", "Learned potentials relaxed some other structures of this formula and put them higher, and DFT didn't calculate them, so one may still be lower."]}, "run_times": {"this_property": ["The learned potential PET-OMat, first guess at the structure, which DFT may not use (33 atoms): 7 s on 4 vCPUs (Intel Xeon).", "The learned potential PET-OMat, screening and relaxations of candidate slabs, 4 runs: from 69 s (at most 112 atoms, 1 face) to 3.0 min (at most 200 atoms, 10 faces) on 16 vCPUs, summing to 8.0 min.", "r²SCAN relaxation in a fixed cell, 6 runs (cell with vacuum): from 61 s (33 atoms, 64 k-points, 5 steps) to 6.8 min (165 atoms, 15 k-points, 5 steps) on 16 vCPUs (AMD EPYC), summing to 16 min.", "r²SCAN single point, 9 runs: from 40 s (33 atoms, 605 k-points) to 4.4 min (165 atoms, 28 k-points, cell with vacuum) on 16 vCPUs (AMD EPYC), summing to 20 min.", "r²SCAN single point (33 atoms, 896 k-points): 11 s on one H100 GPU.", "Together these used 12 vCPU-hours and 11 s of an H100.", "These runs were for 6 cuts of its faces together."]}}